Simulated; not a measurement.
{"formula": "Zr4CSb2As", "space_group": "P-3m1", "property": "Mössbauer parameters", "of": {"nucleus": "121Sb"}, "method": {"name": "r²SCAN", "program": "dft", "known_error": "In our tests its isomer shifts missed 16 measured ones by 0.5 mm/s on average, and its quadrupole couplings missed 83 measured ones of various elements, three of them Sb's, by 10% in the median."}, "notes": ["The parameters are for atoms at rest. Velocities are for the γ ray of 37.13 keV. The coupling is eQVzz, for the ground level's tabulated quadrupole moment Q of −543 mb (Stone, IAEA, INDC(NDS)-0833, 2021).", "The isomer shift is against InSb, from the density at the nucleus by a straight line that is fitted to the measured shifts of 16 sites. In our tests that line put InSb itself at +0.47 mm/s, and not at zero. How well it ranks similar crystals hasn't been tested.", "Spin–orbit coupling is left out, which can move the gradients at and beside Sb. In our tests it moved some heavy elements' by next to nothing, and Bi's in Bi₂Se₃ by over half."], "structure": {"cell": {"a": 3.695, "c": 13.662}, "sites": [["Zr", "2d", "1/3", "2/3", 0.0861], ["Zr", "2d", "1/3", "2/3", 0.3851], ["C", "1a", 0, 0, 0], ["Sb", "2d", "1/3", "2/3", 0.761], ["As", "1b", 0, 0, 0.5]], "relaxed_in": "r²SCAN", "starting_structure": "a calculated one from the Open Quantum Materials Database"}, "values": {"sites": {"Sb": {"isomer_shift_mm_per_s": 1.19, "quadrupole_coupling_mm_per_s": 3.29, "Vzz_1e21_V_per_m2": -7.51, "asymmetry": 0, "Vzz_axis": "along c"}}}, "ground_state": {"method": "r²SCAN", "program": "dft", "energy_above_hull_meV_per_atom": 96, "magnetic_order": "none"}, "notes_on_the_results": {"notes": ["By Löwdin's projections, Sb's valence shell holds 1.54 s and 3.72 p electrons, of which the p orbital along the axis of Vzz holds 1.30 electrons, and the two across it 1.21 each on average. These counts move charge from anions to cations, so they compare only between sites with like neighbours, and to about 0.03 electron. In our tests an imbalance of under 0.2 electron followed the gradient poorly. In a few test crystals an s electron was worth about −19 mm/s of shift, and a p electron +1."]}, "run_times": {"this_property": ["r²SCAN single point with electric field gradients, 2 runs (8 atoms): 5 s (1,445 k-points) and 22 s (2,904 k-points) on 16 vCPUs.", "r²SCAN single point (8 atoms, 676 k-points): 31 s on 4 vCPUs (Intel Xeon).", "Together these used 9.3 vCPU-minutes."]}}